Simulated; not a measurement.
{"formula": "Fr3AuSn4", "space_group": "Pmmn", "property": "Mössbauer parameters", "of": {"nucleus": "197Au"}, "method": {"name": "r²SCAN", "program": "dft", "known_error": "Those of linear gold(I) were 11 to 38% too small, and those of square-planar gold(III) up to 1.9 mm/s off, most of all where the measured one is near zero."}, "notes": ["Spin–orbit coupling is left out, which can move the gradients at and beside Au and Sn. In our tests it moved some heavy elements' by next to nothing, and Bi's in Bi₂Se₃ by over half.", "The line was fitted to shifts from −1.47 to +2.45 mm/s, so one outside that range may be further off.", "The remaining notes are on the crystal's structure and ground state.", "Nearly all the compounds of Fr from which the hull is built are copies of like elements' compounds, so a missing competing phase is likelier than usual.", "In an intermetallic compound, boride, carbide or silicide of a transition metal, the gap in r²SCAN can be too wide as well as too narrow."], "values": {"sites": {"Au": {"isomer_shift_mm_per_s": null, "quadrupole_splitting_mm_per_s": -4.33, "Vzz_1e21_V_per_m2": -40.8, "asymmetry": 0.1, "Vzz_axis": "along c"}}}, "structure": {"origin_choice": 2, "cell": {"a": 7.718, "b": 14.175, "c": 6.68}, "sites": [["Fr", "2a", 0.25, 0.25, 0.0546], ["Fr", "4e", 0.25, 0.0109, 0.6626], ["Au", "2b", 0.25, 0.75, 0.8093], ["Sn", "4e", 0.25, 0.6412, 0.1611], ["Sn", "4f", 0.5501, 0.25, 0.5436]], "relaxed_in": "r²SCAN", "starting_structure": "a guess, made by putting other elements into another crystal's structure, with its cell estimated from like compounds, by learned potentials and a fit to DFT's volumes"}, "ground_state": {"method": "r²SCAN", "program": "dft", "energy_above_hull_meV_per_atom": 0, "magnetic_order": "none"}, "notes_on_the_results": {"notes": ["The parameters are for atoms at rest. Velocities are for the γ ray of 77.3 keV. The splitting has the sign of eQVzz, for the ground level's tabulated quadrupole moment Q of +547 mb (Stone, IAEA, INDC(NDS)-0833, 2021).", "At Au the isomer shift comes out as +3.56 mm/s.", "By Löwdin's projections in the DFT code, Au's d orbitals hold 9.74 electrons, and dxy + dx²−y² − (dxz + dyz)/2 − dz² is +0.11, with z along the axis of Vzz. These counts move charge from anions to cations, so they compare only between sites with like neighbours, and to about 0.03 electron. A positive imbalance makes Vzz more positive, but uneven p orbitals, which aren't counted, often outweigh it.", "The isomer shift is against a source in Pt, from the density at the nucleus by a straight line that is fitted to the measured shifts of 12 sites. It misses those by nearly a fifth of their range, so the shift isn't given as a value."]}, "run_times": {"this_property": ["r²SCAN single point with electric field gradients (16 atoms, 60 k-points): 55 s on 4 vCPUs (Intel Xeon).", "r²SCAN single point (16 atoms, 60 k-points): 2.0 min on 4 vCPUs (Intel Xeon).", "Together these used 12 vCPU-minutes."]}}